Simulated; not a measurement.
{"material": "amorphous In₇₈Ga₁₃Hf₉ oxide", "nominal_atomic_percent": {"Ga": 5.11, "Hf": 3.54, "In": 30.65, "O": 60.71}, "how_its_cells_were_made": "The learned potential PET-MAD-S 1.6 cooled 6 melts of about 100 atoms (starting temperature 3000 to 3400 K) at 66 to 680 K/ps, with its pressure corrected to DFT's, to 45% of their starting temperature, and then to 300 K in a few ps. VASP, in r²SCAN+rVV10 without spin, then relaxed each glass's atoms and volume at 0 K. Springs kept the hot anions from pairing. So fast a quench leaves more disorder than a real glass has, and the composition may really crystallise or unmix.", "cell": "Number 5 of 6. One cell's values scatter about the glass's.", "atoms_in_the_cell": {"Ga": 5, "Hf": 4, "In": 31, "O": 62}, "structure": {"method": "A learned potential's quench, last relaxed in r²SCAN+rVV10 by our DFT code.", "cubic_cell_side_angstrom": 10.975, "positions_angstrom": {"Ga": [[1.12, 3.0, 0.6], [3.9, 5.54, 3.94], [3.23, 5.74, 10.51], [9.9, 7.58, 5.7], [3.89, 0.73, 4.85]], "Hf": [[2.78, 10.4, 8.69], [9.48, 2.92, 3.47], [0.88, 5.01, 8.85], [5.83, 8.47, 4.25]], "In": [[3.73, 0.29, 0.61], [0.21, 1.43, 9.13], [4.06, 3.36, 1.43], [6.69, 1.42, 2.74], [3.47, 8.43, 1.84], [1.17, 5.22, 5.48], [8.74, 9.54, 9.05], [10.92, 8.35, 2.87], [2.71, 8.49, 5.33], [3.25, 2.74, 8.29], [4.18, 5.73, 7.13], [8.64, 6.32, 3.49], [0.86, 5.58, 2.08], [0.88, 8.58, 10.71], [5.68, 2.94, 5.84], [8.96, 6.47, 10.59], [9.21, 4.61, 6.82], [8.82, 10.69, 4.53], [5.73, 10.28, 6.91], [0.14, 10.13, 7.07], [9.53, 0.35, 1.23], [5.36, 8.28, 9.7], [6.36, 0.96, 10.11], [7.12, 7.02, 7.25], [1.3, 0.19, 3.09], [6.03, 6.02, 1.26], [9.02, 3.42, 0.15], [0.77, 2.13, 6.04], [6.41, 4.49, 9.32], [6.98, 9.33, 1.18], [8.35, 1.84, 7.72]], "O": [[5.49, 10.13, 10.81], [2.3, 4.63, 0.8], [9.71, 8.64, 7.12], [6.84, 7.18, 2.95], [2.99, 5.02, 8.8], [2.47, 1.94, 1.33], [8.12, 10.66, 10.77], [4.55, 1.21, 6.53], [10.58, 1.83, 0.08], [9.6, 0.28, 8.32], [3.92, 7.42, 3.73], [0.08, 9.87, 1.4], [7.6, 4.99, 0.27], [8.11, 5.61, 8.48], [9.91, 6.68, 1.8], [9.87, 8.2, 10.12], [7.58, 3.35, 6.55], [4.28, 7.12, 0.34], [2.61, 6.61, 6.12], [6.99, 9.82, 5.28], [10.55, 3.66, 5.06], [8.05, 1.7, 4.37], [7.04, 7.6, 0.05], [10.21, 2.92, 7.81], [5.56, 7.34, 5.92], [10.83, 3.71, 1.91], [5.1, 3.66, 7.85], [4.31, 9.87, 5.07], [2.16, 4.97, 3.64], [7.6, 2.68, 9.66], [3.04, 10.42, 2.36], [9.28, 8.63, 4.19], [10.35, 0.53, 5.76], [7.0, 8.8, 8.28], [2.17, 1.31, 4.64], [10.33, 4.84, 10.23], [8.36, 2.18, 1.67], [1.56, 7.55, 1.68], [10.9, 6.62, 4.43], [3.85, 1.07, 9.53], [10.92, 5.79, 7.23], [1.84, 3.75, 6.92], [1.13, 9.36, 4.28], [4.37, 9.32, 8.17], [6.79, 0.57, 8.12], [4.93, 4.83, 2.58], [0.78, 10.24, 9.29], [1.47, 3.1, 9.69], [5.08, 1.89, 3.96], [4.86, 4.56, 10.82], [5.41, 1.68, 1.02], [5.34, 9.28, 2.44], [2.03, 9.4, 7.06], [2.86, 9.49, 10.6], [5.49, 6.41, 8.63], [8.22, 4.37, 3.32], [10.41, 1.02, 3.08], [8.47, 6.35, 5.71], [1.52, 6.65, 9.94], [1.78, 1.1, 7.7], [7.9, 10.58, 2.54], [4.59, 4.66, 5.38]]}}, "density": {"method": "The volume that VASP's r²SCAN+rVV10 gave after the learned potential's quench.", "known_error": "It was 4% from the measured density (root mean square) in 45 oxide glasses and dense films.", "g_per_cm3": 7.05}, "thermal_conductivity": {"method": "Calculated by the harmonic theory of Allen and Feldman, in r²SCAN+rVV10 without spin, by our plane-wave PAW DFT code. That relaxed the cell's atoms again at its volume, to 0.003 eV/Å, and found its force constants by perturbation theory, at 500 eV and Γ. They were interpolated to 4×4×4 wavevectors, with the long-ranged forces of the Born charges. A mode's diffusivity sums its couplings to the others by the heat flux, and we gave that sum's delta function a Gaussian's standard deviation of 1 meV, which is four spacings of the lower half of the modes. The modes have Bose–Einstein statistics, and the structure is frozen at every temperature. Anharmonicity, the long free paths of sound waves, any electrons' heat and a film's interfaces are left out.", "known_error": "It usually reads low, and it failed its check on films. For about 55 bulk oxide glasses at room temperature, it gave a median 0.8 of the measured value, and 0.65 to 1.1 for eight in ten. About a quarter of those were measured as diffusivities, which we multiplied by our own heat capacities. For 19 oxide and nitride films the median was 0.8 too, but that range was 0.5 to 1.6, and it predicted the changes between one laboratory's films no better than assuming none. In–Zn and In–Ga–Zn oxides read 0.45 to 0.75, and no oxide of Hf or Zr could be checked. Other temperatures are nearly unchecked, and the cold values can be much lower still, as Si₃N₄'s was at 100 K.", "at_300_k_w_per_m_k": 0.794, "along_x_y_and_z_at_300_k_w_per_m_k": [0.814, 0.807, 0.761], "by_temperature_w_per_m_k": {"100 K": 0.442, "150 K": 0.581, "200 K": 0.679, "250 K": 0.747, "300 K": 0.794, "400 K": 0.85, "500 K": 0.881, "600 K": 0.899}}, "dielectric_response": {"method": "Perturbation theory in r²SCAN+rVV10 by our DFT code, on a shifted 2×2×2 mesh, with the ions' part from the harmonic modes at Γ. One soft mode can dominate that part in a cell.", "known_error": "These weren't themselves checked against measurements. In 356 oxide cells both constants were a median 2% above those of a method in VASP, whose static constant erred by about 25% against measured oxides. That one was 1.6 to 1.8 times too high for five of nine films with much La or Zr, and only 0.4 to 0.6 of the four highest measured constants, those of Nb₂O₅, SrTa₂O₆, LaLuO₃ and a bismuth borate.", "electronic_dielectric_constant": 4.33, "static_dielectric_constant": 17.3, "mean_born_charges_e": {"Ga": 2.97, "Hf": 4.82, "In": 3.3, "O": -2.2}}, "notes_on_the_results": {"remarks": ["2 of the 6 melts showed Bragg peaks at first, and ended amorphous only when cooled again, faster."]}, "run_times": ["r²SCAN+rVV10 relaxation, perturbation theory with a field and Allen–Feldman sums in our DFT code (102 atoms): 624 s on 16 vCPUs (AMD EPYC)."]}